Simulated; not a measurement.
{"formula": "SiAsTe3", "space_group": "R-3", "property": "lattice thermal conductivity", "of": {"temperature_K": 600}, "method": {"name": "the phonons' Boltzmann equation with three-phonon, four-phonon and isotope scattering, and wave-like tunnelling between branches, on forces from r²SCAN+rVV10", "program": "The DFT code, phono3py 4.13 and FourPhonon 1.3, with our own scripts for the force constants", "known_error": "In our tests near 300 K, some in PBEsol, crystals that were too anharmonic for this method or had imaginary modes came out at 0.3 to 4 times the measured value."}, "notes": ["The crystal is taken as perfectly ordered, and any mixing of its elements on one kind of site, as in a solid solution, would usually lower the conductivity, and greatly if their masses differ widely.", "Wavevectors q are in the reciprocal axes of the conventional cell.", "The values leave out spin–orbit coupling.", "The remaining notes are on the crystal's structure and ground state.", "Without spin–orbit coupling, a narrow gap in r²SCAN+rVV10 of a compound of Sb, Te, Hg or Tl can be too wide as well as too narrow.", "With spin–orbit coupling a gap in r²SCAN+rVV10 is usually too narrow, so it needn't be nearer the real one than the gap without."], "caution": "Some of these results are doubtful; see the notes after them.", "structure": {"cell": {"a": 6.964, "c": 21.235}, "sites": [["Si", "6c", 0, 0, 0.0537], ["As", "6c", 0, 0, 0.3317], ["Te", "18f", 0.0026, 0.3488, 0.9127]], "relaxed_in": "r²SCAN+rVV10", "starting_structure": "a guess, made by putting other elements into another crystal's structure, and relaxing or resizing it with learned potentials"}, "values": {"conductivity_W_per_m_K": null}, "ground_state": {"method": "r²SCAN+rVV10", "program": "dft", "energy_above_hull_meV_per_atom": 2, "magnetic_order": "none"}, "notes_on_the_results": {"notes": ["The conductivity isn't settled, since at 600 K the calculated widths of its phonons are on average 10.6% of their frequencies, and we trust this perturbation theory only up to 8%. Without four-phonon scattering, whose calculated rates are unsure once they are so high, the mean width would be 7.0%. The fitted force constants give no imaginary phonon.", "Much of the heat would pass by tunnelling between modes, which this method overestimates in a crystal of weakly bound layers, chains or molecules. The solution itself came to 0.92 W/(m K), as a mean over directions. That and the figures below may be far off, and count as no values. In our tests, crystals that were too anharmonic mostly came out at 0.4 to 0.9 times their measured conductivities, but CuI at 4 times. The force constants were fitted to the forces in 142 randomly displaced supercells, with Born charges found by perturbation theory with r²SCAN.", "By direction, the solution came to 1.18 W/(m K) in the plane of a and b, and 0.39 along c. The lowest isn't settled, since much of it is tunnelling between modes, which this method overestimates across weakly bound layers or chains.", "The heat capacity is 1.37 MJ/(m³ K). In displacements as large as classical thermal motion's, the cubic forces are 26% of the harmonic ones. The strongest bonds set that figure, which says little of a loosely held atom. Over all the modes, most of which carry little heat, the phonons' widths are on average 10.6% of their frequencies, and would be 7.0% without four-phonon scattering. Four-phonon collisions make 15% of the scattering of those that carry the heat.", "Half of the heat is carried by phonons below 24 cm⁻¹, and nine tenths below 57, in a spectrum that reaches 510 and whose widest gap runs from 356 to 508. Half is carried by free paths of over 22 nm, in modes that hold 0.70% of the heat capacity. Half is carried by phonons that are faster than 1.9 km/s, and half by those that live longer than 10 ps. These medians follow whichever modes still carry the heat, so more scattering can raise them.", "By frequency, in steps of 10 cm⁻¹ from zero, the shares of the heat are 4, 30, 28, 21, 5, 3, 3 and 2%, with 4% above 80. By branch, counted from the lowest at each wavevector, the first 6 carry 31, 29, 28, 2, 1 and 1%, and the other 24 together 8%.", "These are the 8 modes with the largest shares of the heat on this mesh of 1,089 wavevectors, each with its number of equivalent wavevectors, its frequency, speed and lifetime, and their joint share: branch 2 at q = (1/11, 0, 0), ×6, 12 cm⁻¹, 2.3 km/s, 40 ps, 4.2%; branch 3 at q = (1/11, 0, 0), ×6, 19 cm⁻¹, 3.7 km/s, 16 ps, 4.0%; branch 2 at q = (0, 1/11, 1/3), ×6, 13 cm⁻¹, 2.4 km/s, 35 ps, 3.5%; branch 3 at q = (1/11, 0, 1/3), ×6, 21 cm⁻¹, 3.3 km/s, 14 ps, 2.8%; branch 3 at q = (0, 1/11, 1/3), ×6, 21 cm⁻¹, 3.3 km/s, 14 ps, 2.7%; branch 2 at q = (1/11, 0, 1/3), ×6, 13 cm⁻¹, 2.2 km/s, 30 ps, 2.6%; branch 1 at q = (1/11, 0, 0), ×6, 7 cm⁻¹, 1.4 km/s, 68 ps, 2.4%; branch 1 at q = (1/11, 0, 1/3), ×6, 12 cm⁻¹, 1.8 km/s, 33 ps, 1.9%. The modes nearest Γ also stand for the longer waves that the mesh misses, so their shares, and those of the lowest frequencies, depend on the mesh. The four-phonon rates are sampled at random, so the lifetime and share of a mode that is scattered mostly that way can be far off.", "It would be 17% higher without four-phonon scattering, the same with one isotope of each element, and 1% lower by relaxation times, which treat every collision as resisting the flow. Tunnelling between modes gives 24% of it, or 0.22 W/(m K), which is left out of the shares of the heat above. Our own correction for the longest sound waves, which phono3py's mesh samples poorly, gives 9% of the conductivity. In grains of 100 nm, whose walls scatter every phonon, it is 0.76 W/(m K), or 83% as much. Of the heat in those grains, tunnelling aside, half is carried below 28 cm⁻¹ and nine tenths below 66, and the lowest three branches carry 85%. Tunnelling isn't calculated again for the mean values without four-phonon scattering, with one isotope of each element and in grains, but is held at 0.22 W/(m K).", "By the fitted force constants, the lowest optical mode at Γ is 55 cm⁻¹, with 66% of its kinetic energy on As and 34% on Te; and the lowest mode of the waves that double the cell, at q = (0, 0, 3/2), is 18 cm⁻¹, moving the atoms mostly perpendicular to c, with 73% of its kinetic energy on Te and 22% on As. Under 40 cm⁻¹ the fit can be off by tens of cm⁻¹, and can hide a weak instability.", "At 600 K its phonons are strongly damped. Heat then also shifts their frequencies, which is left out, and can change the value by a third or more.", "A separate calculation of its harmonic spectrum, by frozen waves, found no imaginary mode at its own wavevectors."]}, "run_times": {"this_property": ["Drawing of randomly displaced supercells: 2 s on 4 vCPUs (AMD EPYC).", "r²SCAN+rVV10 single point, 130 runs: from 8 s (40 atoms, 6 k-points) to 40 s (50 atoms, 12 k-points) on 16 vCPUs (AMD EPYC), summing to 36 min.", "r²SCAN+rVV10 single point, 16 runs (30 atoms, 6 k-points): 12 to 25 s each on 4 vCPUs (AMD EPYC), summing to 5.5 min.", "r²SCAN DFPT permittivity and Born charges with their ground state (10 atoms, 98 k-points, further k-points of its own for the field's response): 83 s on 16 vCPUs (AMD EPYC).", "phono3py and FourPhonon, phonon Boltzmann transport with three-phonon scattering and randomly sampled four-phonon processes, after a fit of force constants to given forces (10 atoms, 1,089 three-phonon q-points): 3.7 min on 16 vCPUs (Intel Xeon).", "Together these used 11 vCPU-hours."]}}